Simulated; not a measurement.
{"property": "how strain changes a hop's barrier", "host": "zinc-blende ZnS", "formula": "ZnS", "defect": "an interstitial Ru", "symbol": "Ru_i", "method": "Plane-wave PAW DFT, in a supercell of 256 sites with one k-point away from Γ, Gaussian smearing of 0.01 eV and no symmetry, at 0 K and without vibrations, dispersion or spin–orbit coupling. The starts are the lowest form and the highest saddle of the lowest path for long-range travel that a search with elastic bands had found in r²SCAN, without strain and with an older build. r²SCAN relaxed the atoms to 0.005 eV/Å without strain, and to 0.01 at each strain of the series. The saddle, to twice those forces, came from a minimum-mode search that tested its curvature and order once but not its ends, and was mostly followed by relaxations across that mode and our own Newton steps along it. HSE06, PBEsol and DD-r²SCAN each moved the atoms again, without strain. Each method has its own lattice and elastic constants, and its cutoff's middle is 450 eV in r²SCAN, 390 eV in HSE06, 390 eV in PBEsol and 450 eV in DD-r²SCAN. DD-r²SCAN is a dielectric-dependent global hybrid on r²SCAN, whose 18.4% of exact exchange is the inverse of r²SCAN's optical permittivity. Each relaxed cell was searched for lower electronic states. A strained one starts from the unstrained structure and magnetic order, so another form may come lower under strain. Dipoles come from the stress less the perfect supercell's, averaged over the defect's own symmetry. Charged formation energies have Kumagai and Oba's correction, with r²SCAN's static permittivity and its slope in the strain. Their dipoles take the band edge's own slope, in place of the program's estimated offset. A barrier is a plain difference of energies.", "known_error": "This kind missed its check against measurements. The main methods missed five measured migration volumes, all small, by 93% of their mean size on average. Only one was in a host with a gap, germanium, where r²SCAN has the right sign but over twice the size. No saddle's anisotropy was checked. A migration volume can depend on the supercell's size, mostly in oxides and Ge. In r²SCAN a larger supercell changed 13 of 77 migration volumes by over 10% and 0.5 Å³, with a median of 19% among those. Ten of them were among the 32 in oxides, and two among the five in Ge.", "definitions": "Strain and stress are positive in tension. The conventional cell's a lies along x and its b in the plane of x and y, and tensors are listed as xx, yy, zz, yz, xz and xy. The elastic dipole is minus the formation energy's slope in the strain, with the atoms' chemical potentials fixed. The relaxation volume is that energy's slope in the pressure, where 1 Å³ is 6.24 meV/GPa. It's the crystal's change of volume at a fixed number of sites. An atom's listed neighbours are only its nearest, and may leave out bonds that are over about a tenth longer. A charged defect's values depend on where its electrons go, and have the Fermi level tied to the valence band's top unless they name the conduction band. Where a strain splits either edge, dipoles and slopes take its mean. The barrier is the saddle's energy over the lowest form's, which needn't lie beside it, and leaves out the defect's formation. The migration dipole is the saddle's less the mean over the lowest form's orientations, and a positive migration volume means that pressure raises the barrier. Under biaxial strain the crystal is a film on the named plane with a free face, and under uniaxial stress a bar along the named direction with free sides, both by linear elasticity. Planes or directions that are alike in r²SCAN are listed apart where another method tells them apart. They may be alike only by chance. Otherwise that method's state has less symmetry, or a slight distortion was averaged away in r²SCAN, and then which of them is singled out is arbitrary. Slopes are for the printed orientation under each equivalent plane or direction. The series takes at each sign the one that lowers the energy most, as if the defect could turn, and does so for the form and the saddle separately, so it gives the easiest copy of this hop, which needn't be enough for long-range travel. The barrier's slopes hold only while a strain splits the lowest form's orientations by less than kT.", "notes": ["By the search, a change of spin on the way could lower the barrier.", "This charge needn't be the stable one at a given Fermi level.", "PBEsol has no value for the saddle, since an atom moved 0.45 Å from r²SCAN's structure.", "In r²SCAN the search for lower electronic states lowered the saddle by 0.07 eV, and the values are for that lower state.", "The series has no value for the saddle at any strain, since its run didn't start in the same electronic state."], "host_crystal": {"space_group": "F-43m", "a_b_c_Å": {"r²SCAN": [5.39, 5.39, 5.39], "HSE06": [5.425, 5.425, 5.425], "PBEsol": [5.357, 5.357, 5.357], "DD-r²SCAN": [5.393, 5.393, 5.393]}, "volume_per_atom_Å3": {"r²SCAN": 19.58, "HSE06": 19.96, "PBEsol": 19.21, "DD-r²SCAN": 19.61}, "bulk_modulus_GPa": {"r²SCAN": 79, "HSE06": 75, "PBEsol": 79, "DD-r²SCAN": 80}, "elastic_constants_in_r²SCAN_GPa": {"C11": 107, "C12": 64, "C44": 50}, "band_gap_eV": {"r²SCAN": 2.71, "HSE06": 3.28, "PBEsol": 2.09, "DD-r²SCAN": 3.93}, "gap_under_pressure_meV_per_GPa": {"r²SCAN": 58.5, "HSE06": 63.2, "PBEsol": 54.6, "DD-r²SCAN": 61.6}}, "lowest_form": {"charge": 2, "net_spin_μB": 0, "structure_in_r²SCAN": {"point_group_within_0.04_Å": "-43m", "in_words": "One Ru lies between the sites, with 6 S at 2.58 Å and 4 Zn at 2.64 Å. The host's other largest moves are Zn by 0.30 Å, Zn by 0.30 Å, Zn by 0.30 Å and Zn by 0.30 Å.", "nearest_atoms_Å": ["Ru 0.00 0.00 0.00", "S 0.00 0.00 2.58", "S 0.00 0.00 -2.58", "S 0.00 -2.58 0.00", "S 2.58 0.00 0.00", "S -2.58 0.00 0.00", "S 0.00 2.58 0.00", "Zn 1.52 1.52 1.52", "Zn 1.52 -1.52 -1.52", "Zn -1.52 1.52 -1.52", "Zn -1.52 -1.52 1.52"]}, "Bader_charges_and_volumes_in_r²SCAN": "Ru +0.53 e and 15.2 Å³; the perfect host's S -0.97 e and 26.1 Å³; the perfect host's Zn +0.97 e and 13.1 Å³", "elastic_dipole_eV": {"r²SCAN": [5.9, 5.9, 5.9, 0.0, 0.0, 0.0], "HSE06": [4.9, 4.9, 4.9, 0.0, 0.0, 0.0], "PBEsol": [5.0, 5.0, 5.0, 0.0, 0.0, 0.0], "DD-r²SCAN": [5.7, 5.7, 5.7, 0.0, 0.0, 0.0]}, "relaxation_volume_Å3": {"r²SCAN": 12.0, "HSE06": 10.5, "PBEsol": 10.1, "DD-r²SCAN": 11.3}, "relaxation_volume_with_the_Fermi_level_at_the_conduction_band_Å3": {"r²SCAN": 30.7, "HSE06": 30.8, "PBEsol": 27.6, "DD-r²SCAN": 31.0}}, "saddle": {"charge": 2, "net_spin_μB": 0, "structure_in_r²SCAN": {"point_group_within_0.04_Å": "m", "in_words": "One Ru has 3 S at 2.27 to 2.29 Å and 1 Zn at 2.51 Å, and lies 0.85 Å from a site of Zn, which in the perfect crystal has 4 neighbours at a mean 2.33 Å. One Zn lies between the sites, with 1 S at 2.22 Å, 1 S at 2.40 Å and 1 Ru at 2.51 Å. The host's other largest moves are S by 0.51 Å and S by 0.31 Å.", "nearest_atoms_Å": ["Zn -0.33 -1.17 0.33", "Ru 0.33 1.17 -0.33", "S -1.88 -0.79 1.88", "S 1.15 2.18 1.53", "S -1.53 2.18 -1.15", "S 1.33 -0.64 -1.33"]}, "Bader_charges_and_volumes_in_r²SCAN": "Ru +0.47 e and 19.5 Å³; Zn +0.81 e and 13.7 Å³", "elastic_dipole_eV": {"r²SCAN": [13.6, 11.8, 13.6, -2.7, -4.2, 2.7], "HSE06": [12.9, 11.5, 12.9, -2.6, -3.8, 2.6], "DD-r²SCAN": [13.9, 12.5, 14.0, -1.9, -3.3, 2.7]}, "relaxation_volume_Å3": {"r²SCAN": 26.4, "HSE06": 26.6, "DD-r²SCAN": 26.9}, "relaxation_volume_with_the_Fermi_level_at_the_conduction_band_Å3": {"r²SCAN": 45.1, "HSE06": 46.9, "DD-r²SCAN": 46.7}}, "hop": {"largest_moves_between_its_ends": "Zn by (0.2, -2.5, -0.1) Å and Ru by (-1.3, -1.4, 1.0) Å", "barrier_eV": {"r²SCAN": 1.99, "HSE06": 2.18, "DD-r²SCAN": 2.11}, "migration_dipole_eV": {"r²SCAN": [7.7, 5.9, 7.7, -2.7, -4.2, 2.7], "HSE06": [8.0, 6.6, 8.0, -2.6, -3.8, 2.6], "DD-r²SCAN": [8.3, 6.9, 8.3, -1.9, -3.3, 2.7]}, "migration_volume_Å3": {"r²SCAN": 14.5, "HSE06": 16.1, "DD-r²SCAN": 15.6}, "slopes_of_the_barrier": {"meV_per_%_of_biaxial_strain": {"(0 0 1), (1 0 0)": {"r²SCAN": -44, "HSE06": -52, "DD-r²SCAN": -52}, "(0 1 0)": {"r²SCAN": -83, "HSE06": -82, "DD-r²SCAN": -84}}, "meV_per_%_of_strain_under_uniaxial_stress": {"[1 1 0]": {"r²SCAN": -49, "HSE06": -52, "DD-r²SCAN": -52}, "[1 -1 0]": {"r²SCAN": 4, "HSE06": -1, "DD-r²SCAN": 0}, "[1 0 -1]": {"r²SCAN": -83, "HSE06": -80, "DD-r²SCAN": -75}, "[0 1 1]": {"r²SCAN": 4, "HSE06": -1, "DD-r²SCAN": -8}, "[0 1 -1]": {"r²SCAN": -49, "HSE06": -52, "DD-r²SCAN": -45}, "[1 0 1]": {"r²SCAN": -2, "HSE06": -4, "DD-r²SCAN": -11}}}, "classical_rates_with_an_assumed_prefactor_of_1e13_per_s": {"at_400_°C": {"log10_of_hops_per_s": {"r²SCAN": -1.9, "HSE06": -3.3, "DD-r²SCAN": -2.8}, "factor_at_1_GPa_of_pressure": {"r²SCAN": 0.21, "HSE06": 0.18, "DD-r²SCAN": 0.19}, "range_of_the_methods_in_decades": 1.4}}}, "agreement_of_the_methods": "Each of the defect's volumes and slopes has 3 to 4 methods. Of the 12 that aren't close to zero, they differ on the sign of 1 (the uniaxial slope for the barrier on [0 1 1]), and their range is a median 11% of the largest size.", "series_in_r²SCAN": {"hydrostatic_pressure": {"volume_change_%": [-1.5, 0.0, 1.5], "pressure_GPa": [1.22, 0.0, -1.14], "lowest_form": {"mean_distance_from_Ru_to_its_6_nearest_S_Å": [2.567, 2.579, 2.59]}, "saddle": {"mean_distance_from_Ru_to_its_3_nearest_S_Å": [null, 2.281, null]}, "barrier_eV": [null, 1.988, null]}, "biaxial_strain_on_(0 0 1)_unless_another_is_named": {"strain_%": [-2.0, -1.0, 0.0, 1.0, 2.0], "stress_GPa": [-2.03, -0.98, 0.0, 0.92, 1.78], "volume_change_per_unit_strain": 0.8, "lowest_form": {"mean_distance_from_Ru_to_its_6_nearest_S_Å": [2.567, 2.573, 2.579, 2.585, 2.592]}, "saddle": {"mean_distance_from_Ru_to_its_3_nearest_S_Å": [null, null, 2.281, null, null]}, "barrier_eV": [null, null, 1.988, null, null]}, "uniaxial_stress_along_[1 1 0]_unless_another_is_named": {"strain_%": [-1.0, 0.0, 1.0], "stress_GPa": [-0.99, 0.0, 0.96], "volume_change_per_unit_strain": 0.41, "lowest_form": {"mean_distance_from_Ru_to_its_6_nearest_S_Å": [2.576, 2.579, 2.582]}, "saddle": {"mean_distance_from_Ru_to_its_3_nearest_S_Å": [null, 2.281, null]}, "barrier_eV": [null, 1.988, null]}}, "run_times": ["r²SCAN relaxation and search for lower states of the perfect supercell, in the DFT code (256 atoms): 191 s on 32 vCPUs (AMD EPYC).", "r²SCAN relaxation and search for lower states, in the DFT code (257 atoms): 605 s on 32 vCPUs (AMD EPYC 9755).", "r²SCAN relaxations and searches for lower states under strain of the perfect supercell, in the DFT code, 6 runs (256 atoms): 303 to 923 s each on 32 vCPUs (AMD EPYC, Intel Xeon).", "r²SCAN relaxations and searches for lower states under strain, in the DFT code (257 atoms): 3,290 s on 32 vCPUs (Intel Xeon 6975P-C).", "r²SCAN saddle search and search for lower states, in the DFT code (257 atoms): 7,021 s on 32 vCPUs (Intel Xeon 6975P-C).", "r²SCAN saddle searches and searches for lower states under strain, in the DFT code (257 atoms): 31,017 s on 32 vCPUs (Intel Xeon 6975P-C).", "HSE06 relaxation and search for lower states of the perfect supercell, in the DFT code (256 atoms): 50 s on one H200.", "HSE06 relaxation and search for lower states, in the DFT code (257 atoms): 91 s on one H100.", "HSE06 saddle search and search for lower states, in the DFT code (257 atoms): 1,511 s on one H100.", "PBEsol relaxation and search for lower states of the perfect supercell, in the DFT code (256 atoms): 278 s on 16 vCPUs (Intel Xeon).", "PBEsol relaxation and search for lower states, in the DFT code (257 atoms): 424 s on 16 vCPUs (AMD EPYC 9755).", "PBEsol saddle search and search for lower states, in the DFT code (257 atoms): 2,534 s on 16 vCPUs (AMD EPYC 9755).", "DD-r²SCAN relaxation and search for lower states of the perfect supercell, in the DFT code (256 atoms): 86 s on one H200.", "DD-r²SCAN relaxation and search for lower states, in the DFT code (257 atoms): 155 s on one H100.", "DD-r²SCAN saddle search and search for lower states, in the DFT code (257 atoms): 818 s on one H100."]}